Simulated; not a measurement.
{"formula": "GaVO4", "space_group": "Cmcm", "property": "point defect", "of": {"defect": "interstitial Ga"}, "method": {"name": "r²SCAN supercell at one k-point, searched from several starting structures in PBEsol, corrected for its size, and set against HSE06's band edges", "program": "VASP 6.6.1, with our DFT code for the band edges and the permittivity, and pydefect 0.10.1 for the correction", "known_error": "This sort of defect wasn't checked systematically, but donors' levels deeper than 0.1 eV were 0.4 eV from measured ones on average, and anion vacancies' 0.6 eV; formation energies were 0.5 eV off for Schottky and Frenkel pairs, nearly all in halides, and a like calculation of neutral oxygen vacancies was 0.8 eV off."}, "notes": ["Charges from +3 to −3 were calculated, in a supercell of 96 atoms whose images lie 11.2 Å apart. There, at one mean-value k-point, away from Γ, VASP relaxed 28 defect structures with PBEsol, and then, with r²SCAN, the best at each charge that the defect held. A relaxation stops, often at its first step in the second functional, once it is predicted to gain under 4 meV more in the first or 8 meV in the second, and that gain is counted. One that runs out of steps may have up to 50 meV left. The size correction (after Kumagai and Oba) uses a static permittivity of 8.9 to 12.8 by axis.", "The remaining notes are on the crystal's structure and ground state.", "In our tests on thirteen oxides of pentavalent V, the gap in r²SCAN was from 13% narrower than the measured one to 30% wider, and more often wider."], "caution": "Some of these results are doubtful; see the notes after them.", "structure": {"cell": {"a": 5.576, "b": 8.194, "c": 6.017}, "sites": [["Ga", "4a", 0, 0, 0], ["V", "4c", 0, 0.3579, 0.25], ["O", "8f", 0, 0.238, 0.0297], ["O", "8g", 0.2338, 0.9794, 0.25]], "relaxed_in": "r²SCAN", "starting_structure": "a calculated one from the Alexandria database"}, "values": {"host_band_gap_eV": 4.76, "stable_charges": [3, 2, 1, 0], "transition_levels": [{"charges": "+3/+2", "above_valence_band_eV": 1.53, "below_conduction_band_eV": 3.24}, {"charges": "+2/+1", "above_valence_band_eV": 3.04, "below_conduction_band_eV": 1.72}, {"charges": "+1/0", "above_valence_band_eV": 3.77, "below_conduction_band_eV": 1.0}], "formation_energy_with_fermi_level_at_valence_band_top_eV": {"+3": -5.6, "+2": -4.07, "+1": -1.03, "0": 2.73, "-1": 8.0}, "formation_energy_with_fermi_level_in_mid_gap_eV": 0.69, "growth_for_these_energies": {"favours_the_defect": "most", "chemical_potentials_from_elements_at_0_K_eV": {"Ga": -2.67}, "in_equilibrium_with": ["solid Ga₂O₃ from the Materials Project", "solid V₆O₁₃ from the Materials Project"]}, "opposite_growth": {"chemical_potentials_from_elements_at_0_K_eV": {"Ga": -3.7}, "in_equilibrium_with": ["O₂ gas at 1000 K and 1 bar", "solid GaV₃O₉ from Alexandria"], "adds_to_formation_energy_eV": 1.03}, "unpaired_electrons": {"+3": 0, "+2": 1, "+1": 2, "0": 1}, "capture_of_a_carrier": {"charge_before": 1, "captures": "hole", "zero_phonon_line_eV": 3.04, "relaxation_energy_eV": 0.73, "mean_phonon_energy_meV": 72, "huang_rhys_factor": 10.1, "classical_barrier_to_nonradiative_capture_eV": 1.83, "emission_peak_if_radiative_eV": 2.31, "emission_width_at_300_K_eV": 0.58}}, "ground_state": {"method": "r²SCAN", "program": "our DFT code", "energy_above_hull_meV_per_atom": 0, "magnetic_order": "none"}, "notes_on_the_results": {"notes": ["Aligned by the mean electrostatic potential, HSE06's valence-band top lies 0.72 eV below r²SCAN's, and its conduction-band bottom 0.52 eV above r²SCAN's, whose gap is 3.52 eV with the supercell's settings. Unless it is said below, a deep level stays put while those edges move, so its depth changes by that edge's shift.", "No negative state was found to be stable in the gap (though the crossing (0/−1) lies only 0.50 eV inside the conduction band).", "At a charge of +3, it has 4 O at 1.80 to 1.92 Å, and one V atom has moved 1.3 Å away from it. At a charge of +2, with one unpaired electron and 81% of the atoms' spin on one V, it has 6 O at 1.87 to 2.12 Å, and one V atom has moved 1.5 Å away from it. At a charge of +1, with two unpaired electrons and 76% of the atoms' spin on one V, it has 6 O at 1.87 to 2.18 Å, and one V atom has moved 1.7 Å away from it. At a charge of 0, with one unpaired electron and 52% of the atoms' spin on one V, it has 6 O at 1.88 to 2.19 Å, and one V atom has moved 1.7 Å away from it.", "From its element at 0 K, whatever else that would form, it costs 2.67 eV less.", "At a charge of +1 the defect can capture a hole from the valence-band top, which frees 3.04 eV. The atoms then move, by 1.8 amu^½ Å in mass-weighted distance, and give 0.73 eV to phonons, so the emission peaks at 2.31 eV. Of that relaxation, 0.24 eV is the correction for the cell's size, mostly for the ions' polarisation beyond it. The motion and its forces are only those within the cell. By the forces that set off that motion, the phonons' mean energy is 72 meV, and so the Huang–Rhys factor is 10. That makes the band 0.54 eV wide at half its height in the cold, and 0.58 eV at 300 K. The two states' parabolas cross 1.8 eV up, which is the classical barrier to capture without light. Any error in HSE06's gap passes into these energies. Stiff modes rule the phonons' mean energy, so the Huang–Rhys factor is a lower bound. The hole is taken from its band's edge, though by this method it first traps itself in this crystal, by 0.16 eV, which would lower the zero-phonon line by as much. In our tests in GaN, this method's emission peaks were 0.15 to 0.9 eV too low.", "These numbers aren't settled, and are only for information. With the Fermi level at the valence-band top, the formation energy came out at 12.98 eV at a charge of −2.", "O₂ is taken as no richer than at 1000 K and 1 bar, and all else is at 0 K. With the Fermi level less than 2.04 eV above the valence-band top its energy is below zero, so it would form until it had pushed the Fermi level back.", "The size correction reaches 1.7 eV, so the energy at a charge of +3 is less sure. Each charge's spin was chosen in PBEsol, at a k-point that splits degenerate levels, so a higher one may be the true one. Only its likeliest places were calculated, so a lower one may have been missed. Only the nearest neighbours are listed, so longer bonds may be left out. In such a compound of V, HSE06's gap may be too wide as well as too narrow, and the levels' depths err with it. The edges' error also passes into the formation energies of charged states, and of those with a shallow or localised carrier."]}, "run_times": {"this_property": ["Our DFT code, r²SCAN single point (12 atoms, 60 k-points): 12 s on 4 vCPUs (Intel Xeon).", "Our DFT code, HSE06 single point with band energies (12 atoms, 45 k-points, bands at 3 k-points): 28 s on 16 vCPUs (AMD EPYC).", "Our DFT code, r²SCAN single point with band energies (12 atoms, 180 k-points, bands at 4 k-points): 15 s on 4 vCPUs (Intel Xeon).", "Our DFT code, r²SCAN DFPT Γ-point phonons, permittivity and Born charges with their ground state (12 atoms, 60 k-points, further k-points of its own for the field's response): 12 s on 16 vCPUs (AMD EPYC).", "pydefect, finite-size charge corrections, 32 runs: 2 to 4 s each on 4 vCPUs, summing to 96 s.", "Its runs, timed or not, include those on the perfect crystal, and any on an element, but not those behind its hull of competing phases."]}}